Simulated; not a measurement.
{"property": "hyperfine couplings of a paramagnetic defect, as ESR and ENDOR would see them", "host": "monoclinic HfO₂", "formula": "HfO2", "defect": "Al on a site of Hf next to F on a site of O", "symbol": "Al_Hf–F_O", "charge": 1, "spin_S": "1/2", "lies_on": "site 2 of O's 2 kinds (3 Hf at a mean 2.08 Å in the crystal)", "method": "Every coupling is calculated by DFT, and not measured, in the plane-wave PAW program VASP 6.6.1 (a patched build), with the tensors as in Szász, Hornos, Marsman and Gali (Phys. Rev. B 88, 075202). Each is under its method's name: the screened hybrid HSE06; DD-PBE0, an unscreened hybrid with a share of 1/ε∞ = 0.22 of exact exchange (with ε∞ from r²SCAN in our DFT code); the meta-GGA r²SCAN; or the GGA PBEsol. With less exact exchange a trapped carrier tends to spread further. The cell has 144 sites, on r²SCAN's lattice from our DFT code, with the Γ point alone, a cutoff of 400 eV and the PAW files Al_GW, F, Hf_sv and O. The starting structure and the spin came from an earlier search over sites, shapes and spins, in r²SCAN and HSE06 in our DFT code. HSE06 relaxed it at that spin, aiming at forces under 0.05 eV/Å. Each method was then made self-consistent at that one structure and spin, from HSE06's orbitals. The contact term includes VASP's perturbative term for the core's polarisation at F and O, which VASP finds with a GGA's potential in every method. It leaves out the frozen core's polarisation at Al and Hf. No quadrupole coupling is given for Hf, as the field gradient there depends too much on the PAW file or on spin–orbit coupling. The calculation is scalar-relativistic, with no spin–orbit coupling, and so has no g shift and no orbital term. It has no vibrations either. Nuclear spins, moments and abundances are from EasySpin's table, after Stone (IAEA INDC(NDS)-0658 and 0650).", "lab_check": "For nuclei other than transition-metal guests' own, the method passed its check against 73 measured couplings of 45 centres: HSE06's median error in a coupling's size was 7%, with 65 within 30%. DD-PBE0's was 7%, r²SCAN's 10% and PBEsol's 19%. HSE06's median error in 16 measured quadrupole couplings' sizes was 8%, and 58 of 71 centres had the point group of their source's model. Signs weren't checked, and many of the measured values were read from abstracts or from others' tables. Another 8 measured centres have no finished calculation.", "known_error": "In tests in HSE06 on a few centres, the largest coupling of the atom with the most spin changed by up to 7% in a cell twice as large (5 centres, in SiC, AlN, Si₃N₄ and HfO₂), by up to 3% with a higher cutoff and finer grids (9 centres), and by under 1% when relaxed further (10). In the first two of those tests, weaker couplings changed by up to 11% and 6%. All of those were at the Γ point. For five more centres in smaller cells of InGaZnO₄, In₂O₃ and ZnO, three of them at a mean-value point, the higher cutoff and finer grids changed none by over 4%. In narrower gaps the spin reaches further, and the errors are larger: for Se⁺ in Si, in PBEsol, 512 sites on a mesh changed the nearest Si's coupling by about 20%, and a weaker one by over a factor of two. Each PAW file was tested on a few small radicals or free ions, against all-electron X2C in PySCF in the same functional, with the coupling's operator by our own code. Each isotope below has VASP's error in a for the worst test with s-like spin, and for the worst with pure p or d spin, whose a comes from polarisation alone, where there was such a test. Those errors are percentages of the all-electron HSE06 value, and a positive one lies on the side away from zero. With p or d spin, much of r²SCAN's and PBEsol's difference from HSE06 in a is this error in the core's treatment, so b and the atoms' spins compare the functionals more fairly. The field gradients weren't tested in that way. Quadrupole couplings of B, Zn, Ga, Ge and In may be somewhat off. Searching 61 defects again, with three times the random moves, found a lower state at 7 of their 183 stable charges (4%).", "definitions": "Couplings are for H = S·A·I, with the state's whole spin S, and include the sign of the isotope's magnetic moment. The isotropic part a is the contact term. The axial part b is half of the dipolar principal value of largest size, so an axial tensor has a + 2b along its axis and a − b across it. At g = 2, 28.0 MHz splits a line by 1 mT. Vzz is the electric field gradient's principal value of largest size, and η is |Vxx − Vyy|/|Vzz|. In the methods other than HSE06, b and Vzz are from the principal values whose axes lie nearest to HSE06's. An atom's spin is the net spin, in electrons, of all the space that is nearer to it than to any other atom, so a vacancy's is shared among its neighbours. The parts by angular momentum are those within its PAW sphere, which misses much of a diffuse orbital and can take in some of a neighbour's. Places are in Å from the defect's middle. They and the axes are in the Cartesian frame of the primitive cell below. A small v is a vacancy.", "notes": ["The search met a lower state, at this charge or another, in which the host had rearranged further or another defect had formed. That state wasn't taken as a start.", "The quadrupole coupling of Al may be somewhat too small, through its PAW file."], "structure_in_HSE06": {"in_words": "One Al lies 0.48 Å from a 7-fold site of Hf, with 5 O at 1.84 to 2.00 Å and 1 F at 2.35 Å. One F lies on a 3-fold site of O, with 2 Hf at 2.21 Å, 1 Al at 2.35 Å and 6 O at 2.58 to 2.84 Å. Those two atoms are 2.35 Å apart.", "atoms_as_element_x_y_z_spin": ["Al -0.56 -0.88 0.55 0.00", "F 0.56 0.88 -0.55 0.00", "O 1.10 -1.68 0.48 0.00", "O -1.60 -2.16 1.42 0.00", "O 0.19 0.02 2.03 0.00", "O -1.26 -1.68 -1.07 0.17", "O -2.00 0.43 1.01 0.02", "Hf -0.10 1.63 -2.52 -0.01", "Hf 2.42 2.04 -0.25 0.00", "O 1.60 2.65 -2.11 0.00", "O -1.81 0.58 -1.64 0.72", "O 1.06 0.10 -3.15 0.00", "O 1.16 3.45 0.47 0.00", "O -1.17 3.09 -1.23 0.00", "O 2.99 0.55 1.13 0.00"]}, "spin_on_all_atoms_by_element": {"HSE06": {"Al": 0.0, "F": 0.0, "Hf": -0.03, "O": 1.03}, "DD-PBE0": {"Al": 0.0, "F": 0.0, "Hf": -0.03, "O": 1.03}, "r²SCAN": {"Al": 0.0, "F": 0.0, "Hf": -0.03, "O": 1.03}, "PBEsol": {"Al": 0.0, "F": 0.0, "Hf": -0.02, "O": 1.02}}, "isotopes": {"¹⁹F": {"I": "1/2", "γ/2π_MHz/T": 40.078, "natural_abundance_percent": 100.0, "tests_on_radicals": {"with s-like spin": {"all_electron_a_in_HSE06_MHz": 999, "VASP's_error_percent": {"HSE06": -1, "r²SCAN": 7, "PBEsol": 0}}, "with pure p spin": {"all_electron_a_in_HSE06_MHz": 153, "VASP's_error_percent": {"HSE06": 32, "r²SCAN": 205, "PBEsol": 59}}, "VASP's_error_in_b_in_HSE06_percent": 1}}, "²⁷Al": {"I": "5/2", "γ/2π_MHz/T": 11.103, "Q_barn": 0.1466, "natural_abundance_percent": 100.0, "tests_on_radicals": {"with s-like spin": {"all_electron_a_in_HSE06_MHz": 640, "VASP's_error_percent": {"HSE06": -1, "r²SCAN": -5, "PBEsol": 0}}, "with pure p spin": {"all_electron_a_in_HSE06_MHz": -118, "VASP's_error_percent": {"HSE06": 4, "r²SCAN": 11, "PBEsol": -4}}, "VASP's_error_in_b_in_HSE06_percent": 0}}, "¹⁷O": {"I": "5/2", "γ/2π_MHz/T": -5.774, "Q_barn": -0.0256, "natural_abundance_percent": 0.038, "tests_on_radicals": {"with s-like spin": {"all_electron_a_in_HSE06_MHz": -275, "VASP's_error_percent": {"HSE06": 3, "r²SCAN": 15, "PBEsol": 6}}, "with pure p spin": {"all_electron_a_in_HSE06_MHz": -58.8, "VASP's_error_percent": {"HSE06": 5, "r²SCAN": 69, "PBEsol": 19}}, "VASP's_error_in_b_in_HSE06_percent": 2}}, "¹⁷⁷Hf": {"I": "7/2", "γ/2π_MHz/T": 1.728, "Q_barn": 3.37, "natural_abundance_percent": 18.6, "tests_on_radicals": {"with pure d spin": "none", "with s-like spin": {"all_electron_a_in_HSE06_MHz": 511, "VASP's_error_percent": {"HSE06": 10, "r²SCAN": 10, "PBEsol": 12}}, "VASP's_error_in_b_in_HSE06_percent": -7}}}, "about_the_shells": "No symmetry was imposed on the runs. The approximate point group has those of the crystal's operations that keep the nearby atoms within 0.07 Å (0.2 Å in a flexible network, if its bonds match), and the main spins and their couplings within 15%, in HSE06 or on a mesh if one was run. Spins and tensors are averaged over it, since the supercell and its k-point often have less symmetry than the defect. Where they split like nuclei by more than that, the group found is too low. A shell is the nuclei of one element that lie about as far from the defect's middle and whose principal values match within about 5% of the largest, by symmetry or by chance. Its values are their mean, and its place, neighbours and axis are those of one of them. Only the defect's own atoms, those with the most spin and the most strongly coupled are given, and none that lies nearly as close to the defect's image in the next cell. The values are for one frozen structure, whose spin can be gathered on fewer atoms than ESR finds. A real centre that hops or tunnels between like distortions shows their average, and one on another of the host's sites may differ.", "approximate_point_group": "C1", "shells": [{"nucleus": "¹⁹F", "count": 1, "role": "the defect's own", "place_Å": "0.56 0.88 -0.55", "from_the_nearest_atom_with_the_most_spin_Å": 2.63, "neighbours": "2 Hf at 2.21 Å and 1 Al at 2.35 Å", "spin_on_each_atom": {"HSE06": 0.003, "DD-PBE0": 0.003, "r²SCAN": 0.003, "PBEsol": 0.003}, "spin_in_its_sphere_in_HSE06": {"p": 0.003}, "isotropic_a_MHz": {"HSE06": -0.7, "DD-PBE0": -0.96, "r²SCAN": -0.8, "PBEsol": 0.96}, "core's_part_of_a_in_HSE06_MHz": -4.87, "axial_b_MHz": {"HSE06": 10.1, "DD-PBE0": 10.0, "r²SCAN": 9.66, "PBEsol": 8.77}, "principal_values_in_HSE06_MHz": [19.5, -10.9, -10.8], "axis_of_b_in_HSE06": "0.89 0.01 0.45"}, {"nucleus": "²⁷Al", "count": 1, "role": "the defect's own", "place_Å": "-0.56 -0.88 0.55", "from_the_nearest_atom_with_the_most_spin_Å": 2.91, "neighbours": "5 O at 1.84 to 2.00 Å", "spin_on_each_atom": {"HSE06": -0.004, "DD-PBE0": -0.004, "r²SCAN": -0.004, "PBEsol": -0.002}, "spin_in_its_sphere_in_HSE06": {"s": -0.001, "p": -0.001, "d": -0.001}, "isotropic_a_MHz": {"HSE06": -5.32, "DD-PBE0": -4.94, "r²SCAN": -4.28, "PBEsol": -2.65}, "axial_b_MHz": {"HSE06": 0.43, "DD-PBE0": 0.43, "r²SCAN": 0.41, "PBEsol": 0.38}, "principal_values_in_HSE06_MHz": [-5.98, -5.51, -4.47], "axis_of_b_in_HSE06": "0.58 -0.28 0.76", "quadrupole_coupling_eQVzz/h_MHz": {"HSE06": 10.1, "DD-PBE0": 10.0, "r²SCAN": 9.61, "PBEsol": 9.81}, "η_in_HSE06": 0.1}, {"nucleus": "¹⁷O", "count": 1, "role": "the one with the most spin in HSE06", "place_Å": "-1.81 0.58 -1.64", "neighbours": "3 Hf at 2.12 to 2.21 Å and 1 O at 2.40 Å", "spin_on_each_atom": {"HSE06": 0.716, "DD-PBE0": 0.699, "r²SCAN": 0.63, "PBEsol": 0.508}, "spin_in_its_sphere_in_HSE06": {"s": 0.012, "p": 0.598}, "isotropic_a_MHz": {"HSE06": -54.6, "DD-PBE0": -50.7, "r²SCAN": -87.0, "PBEsol": -27.6}, "core's_part_of_a_in_HSE06_MHz": 95.6, "axial_b_MHz": {"HSE06": -112, "DD-PBE0": -109, "r²SCAN": -99.5, "PBEsol": -78.2}, "principal_values_in_HSE06_MHz": [-278, 57.6, 56.8], "axis_of_b_in_HSE06": "-0.40 0.66 -0.63", "quadrupole_coupling_eQVzz/h_MHz": {"HSE06": -11.8, "DD-PBE0": -11.5, "r²SCAN": -9.96, "PBEsol": -7.26}, "η_in_HSE06": 0.0}, {"nucleus": "¹⁷O", "count": 1, "place_Å": "-1.26 -1.68 -1.07", "from_the_nearest_atom_with_the_most_spin_Å": 2.4, "neighbours": "1 Al at 1.94 Å and 3 Hf at 2.23 to 2.67 Å", "spin_on_each_atom": {"HSE06": 0.175, "DD-PBE0": 0.181, "r²SCAN": 0.191, "PBEsol": 0.193}, "spin_in_its_sphere_in_HSE06": {"s": 0.005, "p": 0.152}, "isotropic_a_MHz": {"HSE06": -31.4, "DD-PBE0": -29.9, "r²SCAN": -37.7, "PBEsol": -20.4}, "core's_part_of_a_in_HSE06_MHz": 24.6, "axial_b_MHz": {"HSE06": -28.9, "DD-PBE0": -29.7, "r²SCAN": -30.8, "PBEsol": -29.3}, "principal_values_in_HSE06_MHz": [-89.2, -2.63, -2.54], "axis_of_b_in_HSE06": "-0.23 0.95 -0.23", "quadrupole_coupling_eQVzz/h_MHz": {"HSE06": -3.11, "DD-PBE0": -3.19, "r²SCAN": -3.18, "PBEsol": -2.97}, "η_in_HSE06": 0.83}, {"nucleus": "¹⁷O", "count": 1, "place_Å": "-3.46 2.62 -2.15", "from_the_nearest_atom_with_the_most_spin_Å": 2.67, "neighbours": "3 Hf at 2.05 to 2.15 Å", "spin_on_each_atom": {"HSE06": 0.064, "DD-PBE0": 0.068, "r²SCAN": 0.085, "PBEsol": 0.103}, "spin_in_its_sphere_in_HSE06": {"s": 0.002, "p": 0.057}, "isotropic_a_MHz": {"HSE06": -9.82, "DD-PBE0": -9.38, "r²SCAN": -13.9, "PBEsol": -7.47}, "core's_part_of_a_in_HSE06_MHz": 9.36, "axial_b_MHz": {"HSE06": -11.2, "DD-PBE0": -11.7, "r²SCAN": -14.1, "PBEsol": -16.0}, "principal_values_in_HSE06_MHz": [-32.2, 1.52, 1.22], "axis_of_b_in_HSE06": "-0.64 0.76 0.02", "quadrupole_coupling_eQVzz/h_MHz": {"HSE06": 0.61, "DD-PBE0": 0.62, "r²SCAN": 0.72, "PBEsol": 0.88}, "η_in_HSE06": 0.96}, {"nucleus": "¹⁷⁷Hf", "count": 1, "place_Å": "-2.36 -1.04 -2.90", "from_the_nearest_atom_with_the_most_spin_Å": 2.12, "neighbours": "7 O at 2.02 to 2.28 Å", "spin_on_each_atom": {"HSE06": -0.015, "DD-PBE0": -0.014, "r²SCAN": -0.013, "PBEsol": -0.009}, "spin_in_its_sphere_in_HSE06": {"s": -0.001, "p": -0.001, "d": -0.014}, "isotropic_a_MHz": {"HSE06": -22.4, "DD-PBE0": -21.7, "r²SCAN": -20.5, "PBEsol": -16.0}, "axial_b_MHz": {"HSE06": -0.8, "DD-PBE0": -0.78, "r²SCAN": -0.82, "PBEsol": -0.79}, "principal_values_in_HSE06_MHz": [-24.0, -22.1, -21.0], "axis_of_b_in_HSE06": "0.33 0.52 0.79"}, {"nucleus": "¹⁷⁷Hf", "count": 1, "place_Å": "-2.76 1.99 -0.22", "from_the_nearest_atom_with_the_most_spin_Å": 2.21, "neighbours": "7 O at 2.04 to 2.21 Å", "spin_on_each_atom": {"HSE06": -0.01, "DD-PBE0": -0.009, "r²SCAN": -0.01, "PBEsol": -0.007}, "spin_in_its_sphere_in_HSE06": {"p": -0.001, "d": -0.009}, "isotropic_a_MHz": {"HSE06": -14.4, "DD-PBE0": -14.0, "r²SCAN": -14.3, "PBEsol": -11.9}, "axial_b_MHz": {"HSE06": 0.51, "DD-PBE0": 0.5, "r²SCAN": 0.54, "PBEsol": 0.55}, "principal_values_in_HSE06_MHz": [-15.3, -14.5, -13.4]}, {"nucleus": "¹⁷⁷Hf", "count": 1, "place_Å": "-0.10 1.63 -2.52", "from_the_nearest_atom_with_the_most_spin_Å": 2.19, "neighbours": "6 O at 2.02 to 2.23 Å and 1 F at 2.21 Å", "spin_on_each_atom": {"HSE06": -0.005, "DD-PBE0": -0.005, "r²SCAN": -0.006, "PBEsol": -0.003}, "spin_in_its_sphere_in_HSE06": {"d": -0.006}, "isotropic_a_MHz": {"HSE06": -13.3, "DD-PBE0": -12.9, "r²SCAN": -13.1, "PBEsol": -10.5}, "axial_b_MHz": {"HSE06": 0.91, "DD-PBE0": 0.9, "r²SCAN": 0.88, "PBEsol": 0.77}, "principal_values_in_HSE06_MHz": [-14.8, -13.6, -11.5], "axis_of_b_in_HSE06": "0.95 -0.32 -0.03"}], "agreement_between_methods": {"about": "Each is against HSE06. The overlap is 1 − Σ|s − s′|/Σ(|s| + |s′|) over all atoms, and is 1 where their spins are the same. The counts and the mean are over the shells above that have a principal value of 5 MHz or more in HSE06, and the mean is of the changes' sizes, in the principal value whose axis lies nearest to that of HSE06's largest. DD-PBE0 has nearly HSE06's share of exact exchange in this host, so their agreement is little test.", "DD-PBE0": {"overlap_of_the_atoms'_spins": 0.98, "shells_with_the_same_sign_of_a": "8 of 8", "same_strongest_shell": true, "mean_change_in_the_largest_principal_value_percent": 3}, "r²SCAN": {"overlap_of_the_atoms'_spins": 0.92, "shells_with_the_same_sign_of_a": "8 of 8", "same_strongest_shell": true, "mean_change_in_the_largest_principal_value_percent": 10}, "PBEsol": {"overlap_of_the_atoms'_spins": 0.8, "shells_with_the_same_sign_of_a": "7 of 8", "same_strongest_shell": true, "mean_change_in_the_largest_principal_value_percent": 23}}, "host_crystal": {"space_group": "P2_1/c", "primitive_cell_Å": ["5.1136 0.0000 -0.0068", "0.0000 5.1816 0.0000", "-0.8647 0.0000 5.2237"], "supercell_matrix": [[-1, 2, -1], [1, 2, 1], [2, -1, -1]], "nearest_image_Å": 12.4}, "run_times": ["a rough start in PBEsol or PBEsol+U, an HSE06 relaxation, and the couplings in HSE06 and then in the three other methods, in VASP (144 atoms): 5,583 s on 16 vCPUs (AMD EPYC)."]}